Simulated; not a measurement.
{"formula": "MgIrIn", "space_group": "Pmmm", "property": "Mössbauer parameters", "of": {"nucleus": "193Ir"}, "method": {"name": "r²SCAN", "program": "dft", "known_error": "These runs use's own PAW data, which differ from the ground state's."}, "notes": ["Spin–orbit coupling is left out, which can move the gradients at and beside Ir and In. In our tests it moved some heavy elements' by next to nothing, and Bi's in Bi₂Se₃ by over half."], "caution": "The crystal's structure or ground state is in some doubt; see the notes after the results.", "structure": {"cell": {"a": 2.974, "b": 4.538, "c": 4.544}, "sites": [["Mg", "1a", 0, 0, 0], ["Ir", "1f", 0.5, 0.5, 0], ["In", "1g", 0, 0.5, 0.5]], "relaxed_in": "r²SCAN", "starting_structure": "a calculated one from the Alexandria database"}, "values": {"sites": {"Ir": {"isomer_shift_mm_per_s": -0.46, "quadrupole_splitting_mm_per_s": -3.05, "Vzz_1e21_V_per_m2": -18.2, "asymmetry": 0.75, "Vzz_axis": "along a (towards a neighbouring Ir)"}}}, "ground_state": {"method": "r²SCAN", "program": "dft", "energy_above_hull_meV_per_atom": 23, "magnetic_order": "none"}, "notes_on_the_results": {"notes": ["The parameters are for atoms at rest. Velocities are for the γ ray of 73 keV. The splitting has the sign of eQVzz, for the ground level's tabulated quadrupole moment Q of +751 mb (Stone, IAEA, INDC(NDS)-0833, 2021).", "By Löwdin's projections in the DFT code, Ir's d orbitals hold 8.46 electrons, and dxy + dx²−y² − (dxz + dyz)/2 − dz² is +0.15, with z along the axis of Vzz. These counts move charge from anions to cations, so they compare only between sites with like neighbours, and to about 0.03 electron. A positive imbalance makes Vzz more positive, but uneven p orbitals, which aren't counted, often outweigh it.", "The isomer shift is against Ir metal, from the density at the nucleus by a straight line that is fitted to the measured shifts of 7 sites. So few sites make the known error itself unsure, and five of them are complex ions, which we calculated in salts of our own choice.", "The remaining notes are on the crystal's structure and ground state.", "The crystal lies 23 meV per atom above another structure of this formula, one built by analogy with a form of MgRhIn, in space group P4_2/mmc."]}, "run_times": {"this_property": ["r²SCAN single point with electric field gradients (3 atoms, 16,200 k-points): 2.8 min on 4 vCPUs (Intel Xeon).", "r²SCAN single point with electric field gradients on a coarser k-mesh as a check (3 atoms, 6,240 k-points): 36 s on 4 vCPUs (Intel Xeon).", "r²SCAN single point (3 atoms, 3,388 k-points): 19 s on 4 vCPUs (AMD EPYC).", "Together these used 15 vCPU-minutes."]}}